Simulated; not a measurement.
{"formula": "AgGaSiS4", "space_group": "I-4", "property": "point defect", "of": {"defect": "Ho on Ag's site"}, "method": {"name": "HSE06 supercell at one k-point, with the atoms held where r²SCAN left them after a search in PBEsol, and corrected for its size, with the 4f electrons of Ho held in the core, as many as Ho³⁺ has", "program": "VASP 6.6.1, with our DFT code for the band gap and the permittivities, and pydefect 0.10.1 for the correction", "known_error": "This sort of defect wasn't checked systematically, but donors' levels deeper than 0.1 eV were 0.3 eV from measured ones on average, and anion vacancies' 0.5 eV; any level at which the 4f shell of Ho gains or loses an electron is missing, and so is any charge that needs one."}, "notes": ["Charges from +2 to −2 were calculated, in a supercell of 56 atoms whose images lie 11.5 Å apart. There, at one mean-value k-point, away from Γ, VASP relaxed 17 defect structures with PBEsol, and then, with r²SCAN, the best at each charge that the defect held. A relaxation stops, often at its first step in the second functional, once it is predicted to gain under 4 meV more in the first or 8 meV in the second, and that gain is counted. One that runs out of steps may have up to 50 meV left. The size correction (after Kumagai and Oba) uses a static permittivity of 8.1 to 8.2 by axis.", "Only the nearest neighbours are listed, so longer bonds may be left out.", "The remaining notes are on the crystal's structure and ground state.", "r²SCAN puts Cu's and Ag's filled d levels too high, so such a compound's gap is typically 0.6 to 1.1 eV too narrow, and can close."], "caution": "Some of these results are doubtful; see the notes after them.", "structure": {"cell": {"a": 5.735, "c": 9.425}, "sites": [["Ag", "2a", 0, 0, 0], ["Ga", "2b", 0, 0, 0.5], ["Si", "2c", 0, 0.5, 0.25], ["S", "8g", 0.2093, 0.253, 0.3617]], "relaxed_in": "r²SCAN", "starting_structure": "a calculated one from the Alexandria database"}, "values": {"host_band_gap_eV": 3.56, "stable_charges": [2, 0, -2], "transition_levels": [{"charges": "+2/0", "above_valence_band_eV": 2.2, "below_conduction_band_eV": 1.36}, {"charges": "0/-2", "above_valence_band_eV": 3.28, "below_conduction_band_eV": 0.27}]}, "ground_state": {"method": "r²SCAN", "program": "our DFT code", "energy_above_hull_meV_per_atom": 0, "magnetic_order": "none"}, "notes_on_the_results": {"notes": ["VASP then ran HSE06 on five of the defect's structures and on the perfect cell, with the atoms held. Those are the states that were stable in r²SCAN or might become so, and the hybrid hasn't tested any other charge. The valence-band top is the perfect cell's highest level, moved by r²SCAN's step from its k-point to the true top, and the gap of 3.6 eV is HSE06's by our DFT code.", "As the Fermi level rises through the gap, the defect's charge goes from +2 to 0, then −2. (+2/0) lies 2.20 eV above the valence-band top and 1.36 eV below the conduction-band bottom. It takes more than one electron at once (negative U), and there the charge +1 lies 0.21 eV higher. (0/−2) lies 3.28 eV above the valence-band top and 0.27 eV below the conduction-band bottom. It takes more than one electron at once (negative U), and there the charge −1 lies 0.18 eV higher.", "Counting from the valence-band top, the study from r²SCAN's energies, in the same gap, has (+2/0) at 2.16 eV; (0/−2) at 3.24 eV.", "At a charge of +2, it has 6 S at 2.58 to 3.14 Å, where Ag had 4 S at 2.55 Å, and lies 0.6 Å off the site. At a charge of 0, it has 4 S at 2.48 to 2.84 Å and 1 Si at 2.82 Å, where Ag had 4 S at 2.55 Å (of which 1 S is now 3.03 Å away), and lies 1.0 Å off the site, and one S atom has moved 0.9 Å off its site. At a charge of −2, it has 6 S at 2.52 to 3.04 Å and 1 Si at 2.81 Å, where Ag had 4 S at 2.55 Å, and lies 1.1 Å off the site, and 2 S atoms have moved 0.8 to 1.0 Å off their sites.", "At a charge of −2 at least one starting structure didn't settle, or rearranged the whole cell, and is left out. The 4f electrons of Ho are held in the core, so any band edge, level or trapping that they would bring is left out. That near the conduction-band bottom, and at so high a charge, (0/−2) may not lie in the gap at all, given the error of the correction for the cell's size.", "HSE06 often makes so wide a gap too narrow, by a few tenths of an eV or, in the widest, by over 2 eV, so levels may lie further from one edge or both than is given, and one just inside the true gap may be missed."]}, "run_times": {"this_property": ["Our DFT code, r²SCAN single point (7 atoms, 4×4×4 k-mesh): 6 s on 4 vCPUs (AMD EPYC).", "Our DFT code, HSE06 single point with band energies (7 atoms, 4×4×4 k-mesh, bands at 3 k-points): 27 s on 16 vCPUs (AMD EPYC).", "Our DFT code, r²SCAN single point with band energies (7 atoms, 5×5×5 k-mesh, bands at 4 k-points): 7 s on 4 vCPUs (AMD EPYC).", "Our DFT code, r²SCAN DFPT Γ-point phonons, permittivity and Born charges with their ground state (7 atoms, 4×4×4 k-mesh, further k-points of its own for the field's response): 15 s on 16 vCPUs (AMD EPYC).", "pydefect, finite-size charge corrections, 21 runs: 2 s each on 4 vCPUs (Intel Xeon), summing to 42 s.", "Its runs, timed or not, include those on the perfect crystal, and the semilocal search for the defect's structures."]}}